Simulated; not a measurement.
{"series": "F on C's site in different crystals, at a charge of 0, as a scatterer of heat", "what_changes": "the host, in order of its own conductivity", "about": "These values are gathered from the members' own records, and the series may have further members that aren't given here. A pair of members is compared in the methods that have both. The methods disagree on it if two put it in opposite orders, each by more than any stated margin, and it's otherwise too close to tell if one is within that margin. Signs are counted likewise. A percentage is null where the mean size is within the margin. Agreement between methods doesn't show that they're right.", "quantities": [{"quantity": "the thermal resistivity that 1e20 defects per cm³ add at 300 K, in m K/kW", "methods_and_checks": ["Each value is from VASP's force constants in that method, our T-matrix for one defect, and phono3py's Boltzmann equation, with our own sum over the three lowest branches. HSE06 and PBEsol take part of their force constants from r²SCAN, so the three aren't independent. Scattering by free carriers is left out, and for dopants that give them the measured added resistivity is typically four times r²SCAN's. For other impurities r²SCAN's is typically off by a factor of 1.6, either way. Both missed our pass mark of 1.5. Defects nearly always lower the conductivity, so the tally of signs says little here."], "members": [{"member": "4H-SiC", "note": "It's rough in every method, for a reason that its own record gives. It's at 2b (0.3333, 0.6667, 0.4381). In r²SCAN the guest has moved 0.8 Å off the site of the C that it replaces, so it isn't a plain substitution.", "r²SCAN": 4.67, "HSE06": 4.66, "PBEsol": 5.79}, {"member": "diamond", "r²SCAN": 1.24, "HSE06": 1.12, "PBEsol": 1.3}], "agreement": {"all methods": {"on_each_member's_sign": {"agree": 2, "disagree": 0}, "on_each_pair's_order": {"agree": 1, "disagree": 0}}, "HSE06 against r²SCAN": {"on_each_member's_sign": {"agree": 2, "disagree": 0}, "on_each_pair's_order": {"agree": 1, "disagree": 0}, "mean_difference": -0.065, "mean_absolute_difference_as_percent_of_the_mean_size": 2.2, "mean_absolute_difference_in_changes_between_members_as_percent_of_their_mean_size": 3.2}, "PBEsol against r²SCAN": {"on_each_member's_sign": {"agree": 2, "disagree": 0}, "on_each_pair's_order": {"agree": 1, "disagree": 0}, "mean_difference": 0.59, "mean_absolute_difference_as_percent_of_the_mean_size": 20.0, "mean_absolute_difference_in_changes_between_members_as_percent_of_their_mean_size": 30.9}}}, {"quantity": "the fall in the conductivity, as a mean over directions, at 300 K with 1e20 defects per cm³, in per cent", "methods_and_checks": ["Each value is from VASP's force constants in that method, our T-matrix for one defect, and phono3py's Boltzmann equation, with our own sum over the three lowest branches. HSE06 and PBEsol take part of their force constants from r²SCAN, so the three aren't independent. Scattering by free carriers is left out, and for dopants that give them the measured added resistivity is typically four times r²SCAN's. For other impurities r²SCAN's is typically off by a factor of 1.6, either way. Both missed our pass mark of 1.5. Defects nearly always lower the conductivity, so the tally of signs says little here."], "members": [{"member": "4H-SiC", "note": "It's rough in every method, for a reason that its own record gives. It's at 2b (0.3333, 0.6667, 0.4381). In r²SCAN the guest has moved 0.8 Å off the site of the C that it replaces, so it isn't a plain substitution.", "r²SCAN": 65.8, "HSE06": 67.9, "PBEsol": 70.6}, {"member": "diamond", "r²SCAN": 73.6, "HSE06": 73.7, "PBEsol": 74.3}], "agreement": {"margin": 1.0, "all methods": {"on_each_member's_sign": {"agree": 2, "disagree": 0}, "on_each_pair's_order": {"agree": 1, "disagree": 0}}, "HSE06 against r²SCAN": {"on_each_member's_sign": {"agree": 2, "disagree": 0}, "on_each_pair's_order": {"agree": 1, "disagree": 0}, "mean_difference": 1.1, "mean_absolute_difference_as_percent_of_the_mean_size": 1.6, "mean_absolute_difference_in_changes_between_members_as_percent_of_their_mean_size": 25.6}, "PBEsol against r²SCAN": {"on_each_member's_sign": {"agree": 2, "disagree": 0}, "on_each_pair's_order": {"agree": 1, "disagree": 0}, "mean_difference": 2.75, "mean_absolute_difference_as_percent_of_the_mean_size": 3.9, "mean_absolute_difference_in_changes_between_members_as_percent_of_their_mean_size": 52.6}}}, {"quantity": "the guest's mean stiffness against being moved alone, as a change in per cent from that of the atom that it replaces", "methods_and_checks": ["Each value is from VASP's force constants in that method, our T-matrix for one defect, and phono3py's Boltzmann equation, with our own sum over the three lowest branches. HSE06 and PBEsol take part of their force constants from r²SCAN, so the three aren't independent. Scattering by free carriers is left out, and for dopants that give them the measured added resistivity is typically four times r²SCAN's. For other impurities r²SCAN's is typically off by a factor of 1.6, either way. Both missed our pass mark of 1.5."], "members": [{"member": "4H-SiC", "note": "It's rough in every method, for a reason that its own record gives. It's at 2b (0.3333, 0.6667, 0.4381). In r²SCAN the guest has moved 0.8 Å off the site of the C that it replaces, so it isn't a plain substitution.", "r²SCAN": -63.0, "HSE06": -64.0, "PBEsol": -73.0}, {"member": "diamond", "r²SCAN": -53.0, "HSE06": -52.0, "PBEsol": -65.0}], "agreement": {"margin": 2.0, "all methods": {"on_each_member's_sign": {"agree": 2, "disagree": 0}, "on_each_pair's_order": {"agree": 1, "disagree": 0}}, "HSE06 against r²SCAN": {"on_each_member's_sign": {"agree": 2, "disagree": 0}, "on_each_pair's_order": {"agree": 1, "disagree": 0}, "mean_difference": 0.0, "mean_absolute_difference_as_percent_of_the_mean_size": 1.7, "mean_absolute_difference_in_changes_between_members_as_percent_of_their_mean_size": 20.0}, "PBEsol against r²SCAN": {"on_each_member's_sign": {"agree": 2, "disagree": 0}, "on_each_pair's_order": {"agree": 1, "disagree": 0}, "mean_difference": -11.0, "mean_absolute_difference_as_percent_of_the_mean_size": 19.0, "mean_absolute_difference_in_changes_between_members_as_percent_of_their_mean_size": 20.0}}}]}